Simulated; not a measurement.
{"subject": "Diffusion of one Al adatom on Ru(0001) under 1.5% of biaxial tension", "series": ["Adatoms on Ru(0001) under 1.5% of biaxial tension, in which the adatom changes", "Al adatoms on Ru(0001), under strain, in which the biaxial strain changes"], "substrate": "The cell has Ru₆₄ and one adatom, in 10.95 × 10.95 Å at 60°, and is 21.9 Å high. It was cut from the hcp crystal (a = 2.697 Å in r²SCAN+rVV10, and r²SCAN+rVV10's c/a of 1.577), with close-packed rows along x, and its lowest 32 atoms are held. The clean slab was relaxed in each semilocal method, also from one random shake, which found nothing lower by over 0.02 eV. No other reconstruction was tried, whatever the real face does.", "method": {"r²SCAN+rVV10": "Plane-wave PAW in the DFT code, with a cutoff of 450 eV (the middle of a smooth one), 3 × 3 k-points centred on Γ, Gaussian smearing of 0.15 eV extrapolated to zero, and a dipole correction. Sites and saddles were run without spin, unless a test of each found a lower magnetic state. Each site and saddle is converged to 0.03 eV/Å on DFT's own forces, and each saddle's DFT curvature along its path is negative or nearly zero, unless a doubt says otherwise. Forces had an SCF tolerance of 1e-6 eV an atom, which is looser than the default. Each energy had the default, and the program's search for lower electronic states.", "PBEsol": "Converged in the same way at its own lattice constant (-0.2%), with a cutoff of 420 eV. Its points began at r²SCAN+rVV10's, and it had no search of its own for other sites or paths.", "RPBE": "Converged in the same way at its own lattice constant (+1.4%), with a cutoff of 420 eV. Its points began at r²SCAN+rVV10's, and it had no search of its own for other sites or paths.", "search": "The learned potential PET-MAD-S v1.6.0, corrected to this case's 12 r²SCAN+rVV10 points, proposed the structures. From 6 unlike places it found 2 sites and traced 2 paths between sites, and 4 exchanges with one surface atom, of which DFT followed the lowest if it came within about 0.6 eV of the hops. Every energy here is DFT's, but which sites a saddle joins, and the stability of each point in other directions, rest on that corrected potential. An exchange that DFT didn't follow can still end far below the adatom's lowest site.", "left_out": "The energies have no zero-point or thermal part, and no spin–orbit coupling. The cell is neutral, and the surface has no defects but those named."}, "known_errors": ["No measurement on a strained, capped, alloyed or partly covered metal was compared. Against 87 measured barriers on flat faces, mostly of metals, r²SCAN+rVV10's median error is 26% (0.08 eV), more often too high than too low, which misses our mark of 20%. Between cases that share an adatom or a substrate and differ by over 0.1 eV, it has the right order in 169 of 186 pairs, with a mean error of 47% of the mean difference. The measurements have errors too, and those of different laboratories sometimes differ severalfold. On the 67 that all three have, the median errors are 25% in r²SCAN+rVV10, 26% in PBEsol and 19% in RPBE.", "Against 26 measured adsorption energies of metal atoms, nearly all on metals, r²SCAN+rVV10's median error is 26% (0.53 eV; always guessing the measured median gives 15%), and it binds too strongly in 21. That misses our mark of 10%.", "A harder search from other starts, begun on another potential, was made for 24 random cases of this sort. It changed none of 31 barriers by over 0.03 eV, and 2 more had a value in only one of the searches. Rearranged structures are only met by chance, and it met one over 0.1 eV below the usual search's lowest in 1 of those cases. In one its lowest site was 1.6 eV (20%) higher.", "In 15 random cases on flat metals, two more layers with a finer k-mesh and more vacuum changed barriers by a mean of 0.01 eV (2% of their mean size) and at most 0.03 eV, and adsorption energies by a mean of 0.04 eV (1% or less of their mean size) and at most 0.14 eV. In 1 case the larger cell gave no barrier. In one more the two cells' lowest sites were unlike structures, 2.8 eV apart.", "In 11 random cases on flat metals, a wider cell changed barriers by a mean of 0.01 eV (3% of their mean size) and at most 0.07 eV, and adsorption energies by a mean of 0.04 eV (1% of their mean size) and at most 0.11 eV. In one more the two cells' lowest sites were unlike structures, 1.1 eV apart."], "meanings": "An adsorption energy is from the clean slab and the free atom, and is negative where the atom binds. A barrier for hopping is the highest saddle on the lowest route that was found from the adatom's lowest site to a copy of it, less that site's energy. A structure counts as rearranged, and not as a site, if an atom of the slab has left its place, or if the adatom lies over 2 Å below where it would touch the slab from above (by covalent radii).", "energies_eV": {"barrier for hopping, in the easiest direction": {"r²SCAN+rVV10": 0.225, "PBEsol": 0.204, "RPBE": 0.193}, "adsorption energy": {"r²SCAN+rVV10": -4.649, "PBEsol": -4.634, "RPBE": -3.855}}, "agreement_between_methods": ["The barrier for hopping spans 0.032 eV among these 3 methods, or 15% of their mean size.", "The adsorption energy spans 0.794 eV among these 3 methods, or 18% of their mean size.", "They agree on the sign of each energy that more than one of them gives."], "rates_per_second": {"about": "At 25, 100, 250 and 400 °C, for crossing one copy of that saddle from the site that its barrier counts from, by transition-state theory with no tunnelling or recrossing. Every method takes r²SCAN+rVV10's prefactors, which treat the adatom alone, on a held slab, as a quantum harmonic oscillator. The prefactors haven't been checked against measurements, and an error of 0.1 eV in a barrier changes a rate 49-fold at 25 °C and 5.6-fold at 400 °C.", "hopping, in the easiest direction": {"prefactor": "4.0e12, 4.0e12, 4.0e12, 4.0e12 (from vibrations of 5.2, 5.2 and 9.4 THz at the site, and 6.7 and 9.5 THz across the saddle)", "r²SCAN+rVV10": "6.3e8, 3.7e9, 2.7e10, 8.3e10", "PBEsol": "1.4e9, 7.1e9, 4.3e10, 1.2e11", "RPBE": "2.2e9, 9.9e9, 5.5e10, 1.4e11", "fastest_over_slowest": "3.5, 2.7, 2, 1.7"}}, "routes_in_r²SCAN+rVV10": {"barrier for hopping, in the easiest direction": "Routes of this height span the whole plane. On the corrected potential one of them has 2 moves, of 1.6 and 1.6 Å, and advances by (-1.4, 2.4) Å."}, "sites_and_saddles_in_r²SCAN+rVV10": {"lowest site": {"place": "an hcp hollow (above an atom of the second layer)", "nearest_neighbours_A": "3 Ru at 2.46", "height_over_the_clean_slab's_outermost_atom_A": 1.8, "most_displaced_atom_of_the_slab": "Ru, by 0.12 Å", "adatom's_Bader_charge_e": 1.17, "adatom's_Hirshfeld_moment_muB": 0.0, "change_in_the_work_function_eV": -0.28, "atoms_around_the_adatom_A": "Al 0.00 0.00 0.00; Ru 1.47 -0.85 -1.77; Ru 0.00 1.70 -1.77; Ru -1.47 -0.85 -1.77; Ru -2.75 1.59 -1.79; Ru 0.00 -3.17 -1.79; Ru 2.75 1.59 -1.79; Ru 0.00 0.00 -3.82"}, "saddle of the hop": {"energy_over_the_lowest_site_eV": 0.225, "place": "0.2 Å from a bridge", "nearest_neighbours_A": "2 Ru at 2.39, 1 Ru at 2.83", "height_over_the_clean_slab's_outermost_atom_A": 1.86, "most_displaced_atom_of_the_slab": "Ru, by 0.13 Å", "adatom's_Bader_charge_e": 1.08, "adatom's_Hirshfeld_moment_muB": 0.0, "change_in_the_work_function_eV": -0.33, "adatom's_rough_share_of_the_motion_along_the_path": 0.95, "atoms_around_the_adatom_A": "Al 0.00 0.00 0.00; Ru 0.59 -1.39 -1.85; Ru -0.91 1.20 -1.85; Ru 1.88 1.09 -1.82; Ru -2.23 -1.29 -1.83; Ru 3.24 -1.28 -1.86; Ru 0.51 3.45 -1.87; Ru -0.86 -0.50 -3.90"}, "other site 1": {"energy_over_the_lowest_site_eV": 0.168, "place": "an fcc hollow (above no atom of the second layer)", "nearest_neighbours_A": "3 Ru at 2.47", "height_over_the_clean_slab's_outermost_atom_A": 1.85, "most_displaced_atom_of_the_slab": "Ru, by 0.09 Å", "adatom's_Bader_charge_e": 1.13, "adatom's_Hirshfeld_moment_muB": 0.0, "change_in_the_work_function_eV": -0.33, "atoms_around_the_adatom_A": "Al 0.00 0.00 0.00; Ru 0.00 -1.66 -1.82; Ru -1.44 0.83 -1.82; Ru 1.44 0.83 -1.82; Ru 2.73 -1.58 -1.84; Ru -2.73 -1.58 -1.84; Ru 0.00 3.16 -1.84; Ru 1.37 -0.79 -3.89; Ru -1.37 -0.79 -3.89; Ru 0.00 1.58 -3.89"}}, "clean_surface": {"work_function_eV": {"r²SCAN+rVV10": 5.08, "PBEsol": 5.12, "RPBE": 4.78}, "top_layer's_d_band_centre_from_the_Fermi_level_eV": {"r²SCAN+rVV10": {"Ru": -1.52}}}, "free_atom": {"moment_muB": {"r²SCAN+rVV10": 1.0, "PBEsol": 1.0, "RPBE": 1.0}}, "run_times": ["r²SCAN+rVV10 relaxation of a bulk metal in the DFT code (2 atoms): 12 s on 8 vCPUs (AMD EPYC).", "r²SCAN+rVV10 relaxation of a clean slab (64 atoms): 827 s on 16 vCPUs (AMD EPYC).", "search for sites and paths on the learned potential PET-MAD-S v1.6.0 (65 atoms): 140 s on 8 vCPUs (Intel Xeon).", "r²SCAN+rVV10 single points that steer the search in the DFT code, 2 runs (65 atoms): 67 to 221 s each on 16 vCPUs (Intel Xeon).", "search for sites and paths on the learned potential PET-MAD-S v1.6.0, corrected to the DFT points so far, 2 runs (65 atoms): 221 to 247 s each on 8 vCPUs (AMD EPYC).", "r²SCAN+rVV10 points that settle a minimum, and its search for lower states, in the DFT code, 2 runs (65 atoms): 3,463 to 4,418 s each on 16 vCPUs (Intel Xeon).", "r²SCAN+rVV10 points that settle a saddle, and its search for lower states, in the DFT code (65 atoms): 1,041 s on 16 vCPUs (AMD EPYC).", "r²SCAN+rVV10 single point of a clean slab, with the search for lower states, in the DFT code (64 atoms): 818 s on 16 vCPUs (AMD EPYC).", "r²SCAN+rVV10 states of a free atom in the DFT code (1 atoms): 222 s on 8 vCPUs (AMD EPYC).", "r²SCAN+rVV10 single points for the adatom's vibrations in the DFT code, 2 runs (65 atoms): 253 to 382 s each on 16 vCPUs (AMD EPYC 9755, Intel Xeon 6975P-C).", "PBEsol relaxation of a bulk metal in the DFT code (2 atoms): 8 s on 8 vCPUs (AMD EPYC).", "PBEsol relaxation of a clean slab, 2 runs (64 atoms): 13 to 172 s each on 16 vCPUs (AMD EPYC).", "PBEsol single point of a clean slab, with the search for lower states, in the DFT code (64 atoms): 170 s on 16 vCPUs (AMD EPYC).", "PBEsol states of a free atom in the DFT code (1 atoms): 65 s on 8 vCPUs (AMD EPYC).", "PBEsol points that settle a minimum, and its search for lower states, in the DFT code, 2 runs (65 atoms): 203 to 700 s each on 16 vCPUs (AMD EPYC, Intel Xeon).", "PBEsol points that settle a saddle, and its search for lower states, in the DFT code (65 atoms): 249 s on 16 vCPUs (AMD EPYC).", "RPBE relaxation of a bulk metal in the DFT code (2 atoms): 8 s on 8 vCPUs (AMD EPYC).", "RPBE relaxation of a clean slab, 2 runs (64 atoms): 19 to 198 s each on 16 vCPUs (AMD EPYC).", "RPBE single point of a clean slab, with the search for lower states, in the DFT code (64 atoms): 254 s on 16 vCPUs (AMD EPYC).", "RPBE states of a free atom in the DFT code (1 atoms): 41 s on 8 vCPUs (AMD EPYC).", "RPBE points that settle a minimum, and its search for lower states, in the DFT code, 2 runs (65 atoms): 257 to 372 s each on 16 vCPUs (AMD EPYC, Intel Xeon).", "RPBE points that settle a saddle, and its search for lower states, in the DFT code (65 atoms): 298 s on 16 vCPUs (Intel Xeon)."]}